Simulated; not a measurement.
{"reaction": "SnMe3(Me-amd) → SnMe3 + Me-amd", "what": "Loss of Me-amd from (N,N'-dimethylacetamidinato)trimethyltin as a radical, in the gas", "ligands": {"Me": "methyl", "Me-amd": "N,N'-dimethylacetamidinato"}, "about": "Each species is calculated as one uncharged molecule in vacuum, in its lowest form found, whatever its form in a real solid, liquid or vapour. Molecules are chosen to fill series, and some have never been made.", "series": ["Loss of Me-amd from MMe3(Me-amd) as a radical, in the gas", "Loss of X from SnMe3X as a radical, in the gas"], "method": {"program": "The DFT code, in Gaussian basis sets, with all electrons and scalar relativity (X2C).", "structures": "Shapes, conformers and spins were searched with the learned potential OrbMol-v2. The lowest few of each spin were then relaxed in PBE0-D3(BJ), which also gave the harmonic vibrations. That used x2c-TZVPPall on C and H, and the energies' basis on other atoms.", "energies": "Single points on those structures, each with a search for lower electronic states, in x2c-TZVPPall (quadruple zeta from K on) with added diffuse functions, and with no counterpoise correction. Open shells are unrestricted, and so is a singlet where that lowers it. Each species has the spin that is lowest in ωB97M-V, which is the main method. ωB97M(2) is a double hybrid.", "CCSD(T)": "On restricted Hartree–Fock orbitals, in x2c-TZVPPall, plus MP2's change on going to x2c-QZVPPall with added diffuse functions. Hf to Hg instead have cc-pwCVTZ-PP and cc-pwCVQZ-PP, with core potentials. The valence is correlated, with any shells just under it, and the rest is frozen. It isn't extrapolated to a complete basis. Where CCSD(T)'s reference wasn't Hartree–Fock's lowest determinant, both runs of MP2 kept that reference, by maximum overlap. ", "thermal_terms": "An ideal gas at 1 bar, of rigid rotors with PBE0-D3(BJ)'s unscaled harmonic vibrations. The entropy of modes under about 100 cm⁻¹ is damped by Grimme's formula. Only one conformer counts, so entropies and free energies of floppy molecules are rough. All the methods share these terms, and the spin–orbit shift.", "charges_and_bond_orders": "Intrinsic charges and spin populations come from the DFT code's own form of intrinsic atomic orbitals, and bond orders are Wiberg–Mayer indices in similar orbitals.", "spin_orbit_coupling": "Its shift is that of self-consistent two-component PBE0, in a triple-zeta basis with spin–orbit core potentials on heavy atoms. A light degenerate radical has its first-order lowering instead, and a free F, Cl or Br atom has its hydride's shift plus that lowering (an atom's from the DFT code's built-in PBE atom)."}, "check_against_measurements": "This reaction counts as unchecked, as the check had too few cases like it. On 36 measured main-group bond enthalpies (nearly all to H, halogens or alkyls, and none of them to Ga or In), ωB97M-V is off by a mean of 10 kJ/mol (3.1%), and passes the marks that were set beforehand.", "check_of_the_search": "Of 139 random reactions that were searched again, with 2.5 times the effort and other random starts, 0 of 263 species and 2 of 32 saddles came out over 4 kJ/mol lower. The largest fall in a barrier was 41 kJ/mol (13%). The reaction enthalpies moved by a mean of 0.1 kJ/mol (0.04%). That leaves out 1 whose repeat hadn't ended.", "doubts": ["Some of these results are doubtful; see the notes after them."], "products_less_reactants": {"enthalpy_at_298_K_kJ_per_mol": {"ωB97M-V": 305.2, "PBE0-D3(BJ)": 291.0, "r²SCAN-D4": 279.8, "ωB97M(2)": 314.7, "CCSD(T)": 311.1}, "agreement": "The 5 values agree on its sign. They span 35 kJ/mol, or 11% of ωB97M-V's.", "its_parts_kJ_per_mol": {"ωB97M-V electronic energy": 318.2, "spin–orbit shift": -0.4, "PBE0-D3(BJ) zero-point energy": -12.3, "heating to 298 K": -0.2}, "PBE0-D3(BJ)_entropy_at_298_K_J_per_mol_K": 187, "ωB97M-V_Gibbs_energy_at_1_bar_kJ_per_mol": {"298 K": 249, "500 K": 209, "700 K": 170}, "D3(BJ)_dispersion's_part_of_PBE0's_value_kJ_per_mol": 19.4}, "the_broken_bond_in_PBE0-D3(BJ)": {"ligand": "Me-amd", "binds": "by 2 of its 2 possible donor atoms", "distances_Å": {"Sn–N": [2.102, 2.619]}, "sum_of_those_bonds'_orders": 0.8, "ligand's_intrinsic_charge_e": -0.38, "ligand's_Bader_charge_e": -0.6, "electronic_energy_to_part_the_unrelaxed_fragments_kJ_per_mol": 335, "their_relaxation_afterwards_kJ_per_mol": {"the rest": -6, "the ligand": -27}}, "ceilings_on_the_rate": {"method": "A rough ceiling, as no path was searched: the equilibrium constant, times the rate at which the two products would rejoin if every collision of hard spheres 5 Å across did so, and at most kT/h. A barrier to rejoining, a change of spin or the need to line up makes the real rate lower, perhaps by powers of ten. It's the forward rate alone, in the high-pressure limit, so a small molecule at a reactor's pressure can be far slower, and a surface far faster. The rates aren't checked against measurements, and an error of 10 kJ/mol changes one 8-fold at 300 °C. The methods share their entropies, whose error can be tenfold too, and isn't in the spread.", "200 °C": {"log10_of_the_rate_per_s": {"ωB97M-V": -14.0, "PBE0-D3(BJ)": -12.4, "r²SCAN-D4": -11.2, "ωB97M(2)": -15.1, "CCSD(T)": -14.7}, "spread_across_methods_in_powers_of_ten": 3.8, "in_ωB97M-V": {"set_by": "the products' parting", "ΔH_kJ_per_mol": 304, "log10_of_the_prefactor_of_exp(−ΔH/RT)_per_s": 19.5}}, "300 °C": {"log10_of_the_rate_per_s": {"ωB97M-V": -8.1, "PBE0-D3(BJ)": -6.8, "r²SCAN-D4": -5.8, "ωB97M(2)": -9.0, "CCSD(T)": -8.6}, "spread_across_methods_in_powers_of_ten": 3.2, "in_ωB97M-V": {"set_by": "the products' parting", "ΔH_kJ_per_mol": 303, "log10_of_the_prefactor_of_exp(−ΔH/RT)_per_s": 19.5}}, "400 °C": {"log10_of_the_rate_per_s": {"ωB97M-V": -4.0, "PBE0-D3(BJ)": -2.9, "r²SCAN-D4": -2.0, "ωB97M(2)": -4.7, "CCSD(T)": -4.4}, "spread_across_methods_in_powers_of_ten": 2.7, "in_ωB97M-V": {"set_by": "the products' parting", "ΔH_kJ_per_mol": 301, "log10_of_the_prefactor_of_exp(−ΔH/RT)_per_s": 19.4}}}, "species": [{"species": "SnMe3(Me-amd)", "name": "(N,N'-dimethylacetamidinato)trimethyltin", "formula": "C7H18N2Sn", "spin": "singlet", "starts_relaxed": {"by the learned potential": 24, "by DFT, until clearly higher": 2}, "in_PBE0-D3(BJ)": {"bonds_to_the_centre": [{"ligand": "Me", "count": 2, "distances_Å": {"Sn–C": 2.138}, "bond_order": 0.86, "relaxed_force_constant_N_per_m": 216, "ligand's_intrinsic_charge_e": -0.29}, {"ligand": "Me", "count": 1, "distances_Å": {"Sn–C": 2.166}, "bond_order": 0.81, "relaxed_force_constant_N_per_m": 194, "ligand's_intrinsic_charge_e": -0.34}, {"ligand": "Me-amd", "count": 1, "binds": "by 2 of its 2 possible donor atoms", "distances_Å": {"Sn–N": [2.102, 2.619]}, "sum_of_those_bonds'_orders": 0.8, "ligand's_intrinsic_charge_e": -0.38}], "angles_degrees": {"C–Sn–C": [107, 117], "C–Sn–N": [86, 98, 112, 153], "N–Sn–N": [55]}, "centre's_charge_e": {"intrinsic": 1.29, "Bader": 1.8}, "dipole_moment_D": 1.75, "highest_filled_level_eV": -5.77, "orbital_gap_eV": 5.43, "zero_point_energy_kJ_per_mol": 626.6, "entropy_at_298_K_J_per_mol_K": 548, "strongest_harmonic_infrared_bands_[cm⁻¹,km/mol]": [[779, 113], [1430, 134], [1516, 119], [1677, 328], [2986, 124]], "atoms_Å": "Sn 0.000 0.000 0.000; C 1.743 -1.214 -0.249; H 2.599 -0.773 0.262; H 1.547 -2.200 0.172; H 1.964 -1.326 -1.309; C 0.141 0.950 1.941; H 1.008 1.612 1.959; H 0.263 0.211 2.734; H -0.747 1.547 2.152; C -0.333 1.540 -1.446; H -1.406 1.713 -1.534; H 0.153 2.469 -1.145; H 0.048 1.222 -2.415; C -2.542 -1.265 1.530; N -1.726 -1.147 0.355; C -1.970 -1.827 -0.785; C -3.150 -2.746 -0.853; N -1.127 -1.604 -1.736; C -1.237 -2.238 -3.020; H -2.146 -0.608 2.303; H -3.583 -0.967 1.355; H -2.551 -2.281 1.942; H -4.074 -2.190 -0.679; H -3.085 -3.508 -0.074; H -3.218 -3.239 -1.819; H -2.169 -1.990 -3.544; H -1.166 -3.332 -2.967; H -0.417 -1.897 -3.653"}}, {"species": "SnMe3", "name": "trimethyltin", "formula": "C3H9Sn", "spin": "doublet", "⟨S²⟩_in_ωB97M-V": 0.752, "starts_relaxed": {"by the learned potential": 16, "by DFT, until clearly higher": 1}, "in_PBE0-D3(BJ)": {"bonds_to_the_centre": [{"ligand": "Me", "count": 3, "distances_Å": {"Sn–C": 2.164}, "bond_order": 0.91, "relaxed_force_constant_N_per_m": 194, "ligand's_intrinsic_charge_e": -0.28}], "angles_degrees": {"C–Sn–C": [108]}, "centre's_charge_e": {"intrinsic": 0.84, "Bader": 1.14}, "centre's_intrinsic_spin_population": 0.81, "dipole_moment_D": 0.38, "highest_filled_level_eV": -5.3, "orbital_gap_eV": 2.93, "zero_point_energy_kJ_per_mol": 280.2, "entropy_at_298_K_J_per_mol_K": 373, "strongest_harmonic_infrared_bands_[cm⁻¹,km/mol]": [[513, 70], [776, 134], [3052, 39], [3145, 23], [3166, 16]], "atoms_Å": "Sn 0.000 0.000 0.000; C 1.465 -0.328 1.559; H 2.473 -0.183 1.174; H 1.284 0.391 2.361; H 1.377 -1.337 1.961; C -1.965 -0.223 0.880; H -2.063 0.494 1.698; H -2.096 -1.230 1.273; H -2.740 -0.026 0.140; C 0.196 2.050 -0.667; H -0.552 2.279 -1.426; H 0.046 2.709 0.191; H 1.188 2.225 -1.080"}}, {"species": "Me-amd", "name": "the neutral radical of the N,N'-dimethylacetamidinato ligand", "formula": "C4H9N2", "smiles": "C[N]C(C)=NC", "spin": "doublet", "⟨S²⟩_in_ωB97M-V": 0.786}], "notes_on_the_results": {"doubts": ["The DFT code warned of Me-amd in CCSD(T) (reference not lowest), so that method's value is less sure."]}, "run_times": ["search over shapes, conformers and spins, with the learned potential OrbMol-v2, 3 runs (13 to 28 atoms): 52 to 297 s each on 4 vCPUs (AMD EPYC).", "PBE0-D3(BJ) relaxations and vibrations, in the DFT code (28 atoms): 455 s on 16 vCPUs (Intel Xeon).", "single points in four functionals, with PBE0's charges and bond orders, in the DFT code (28 atoms): 143 s on 16 vCPUs (AMD EPYC).", "PBE0-D3(BJ) relaxations and vibrations, in the DFT code, 2 runs (13 to 15 atoms): 69 to 248 s each on 4 vCPUs (AMD EPYC).", "single points in four functionals, with PBE0's charges and bond orders, in the DFT code, 2 runs (13 to 15 atoms): 68 to 102 s each on 4 vCPUs (AMD EPYC).", "PBE0 single points without and with spin–orbit coupling, in the DFT code (28 atoms): 37 s on 8 vCPUs (AMD EPYC).", "CCSD(T) in a triple-zeta basis, and MP2 in a quadruple-zeta one, in the DFT code (28 atoms): 46 s on one H100.", "PBE0 single points without and with spin–orbit coupling, in the DFT code, 2 runs (13 to 15 atoms): 29 to 35 s each on 4 vCPUs (AMD EPYC).", "CCSD(T) in a triple-zeta basis, and MP2 in a quadruple-zeta one, in the DFT code, 3 runs (13 to 15 atoms): 183 to 522 s each on 16 vCPUs (AMD EPYC).", "PBE0-D3(BJ) single points of the two unrelaxed fragments, in the DFT code (13 atoms): 13 s on 8 vCPUs (AMD EPYC)."]}